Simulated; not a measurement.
{"formula": "VCrC", "space_group": "P2_12_12", "property": "relaxed structure and formation energy", "method": {"name": "r²SCAN", "program": "dft", "known_error": "On magnetic metals in our tests, it missed measured formation enthalpies by 0.08 eV per atom and volumes by 2% on average. Its competing phases and elements may have used any of our builds. Put on one zero, their energies agreed within 0.13 meV per atom in nine of ten, but about one magnetic run in fifty ended in another state."}, "notes": ["A learned potential took the relaxation's first steps, and DFT finished it. No distortion of lower symmetry was looked for, except any that an order of spins or orbitals brings, so the crystal may be unstable against one.", "The hull is built from a list of measured and predicted phases of these elements, in the same method. Most of those were relaxed by a learned potential and then loosely by DFT, which in a few left the potential's cell as it was.", "In our tests the cohesive energies of 22 transition metals missed by 0.4 eV per atom on average, and a compound carries its elements' errors in proportion.", "The states at the Fermi level are averaged over about 0.1 eV.", "A label such as C1 counts that element's sites, in the structure's order.", "The formation energy is relative to bcc V, antiferromagnetic bcc Cr and graphite.", "Our list of phases has no other structure of this formula, so none was compared.", "The relaxed crystal is itself among the listed phases, one from the Materials Project.", "r²SCAN puts the magnetic metals Cr, Fe and Co too low in energy beside many of their compounds, so one that has been made can seem unstable, most of all where that element is among its competing phases. In our tests, the formation energies of CoSb, Co₂P, Zr₂Co, HfCo₂, FeGe, FeSi and Cr₃Si lay about 0.1 to 0.2 eV per atom above measured ones, but those of Pt's alloys with Cr or Fe (CrPt₃, FePt, FePt₃ and Fe₃Pt) lay about as far below."], "caution": "Some of these results are doubtful; see the notes after them.", "values": {"formation_energy_eV_per_atom": -0.277, "energy_above_hull_meV_per_atom": 128, "cohesive_energy_eV_per_atom": 5.53, "band_gap_eV": 0.0, "states_at_fermi_level_per_eV_per_atom": 0.59, "unenhanced_sommerfeld_coefficient_mJ_per_K2_per_mol_of_atoms": 1.39, "density_g_per_cm3": 6.21, "volume_Å3_per_atom": 10.24, "magnetic_order": "antiferromagnetic", "kind_of_order_is_decided_in_this_method": false, "net_moment_μB_per_formula_unit": 0.0, "dimensions_of_bonding": 3, "is_polar": false, "nearest_neighbours_Å": {"Cr–C": 1.95, "V–C": 1.99}, "neighbours": {"V": "3 C (1 at 1.99, 1 at 2.00 and 1 at 2.03 Å), 6 Cr at 2.56 to 2.87 Å and 6 V at 2.69 to 2.94 Å", "Cr": "3 C (1 at 1.95 and 2 at 1.97 Å), 6 V at 2.56 to 2.87 Å and 6 Cr at 2.75 to 2.89 Å", "C1": "2 Cr at 1.95 Å and 4 V (2 at 1.99 and 2 at 2.03 Å) [CCr₂V₄ octahedron, angles 83 to 94°]", "C2": "4 Cr at 1.97 Å and 2 V at 2.00 Å [CCr₄V₂ octahedron, angles 87 to 94°]"}, "lowest_mixture_of_other_formulas": [{"formula": "V6C5", "space_group": "P3_112", "share_of_atoms": 0.611, "formation_energy_eV_per_atom": -0.662, "structure_is_from": "the Materials Project"}, {"formula": "Cr", "share_of_atoms": 0.25}, {"formula": "Cr3C2", "space_group": "Pnma", "share_of_atoms": 0.139, "formation_energy_eV_per_atom": -0.004, "structure_is_from": "the Materials Project"}], "energy_above_that_mixture_meV_per_atom": 128}, "structure": {"cell": {"a": 4.405, "b": 4.938, "c": 5.65}, "sites": [["V", "4c", 0.2324, 0.1768, 0.1405], ["Cr", "4c", 0.2437, 0.6739, 0.3669], ["C", "2a", 0, 0, 0.8712], ["C", "2b", 0, 0.5, 0.6179]], "relaxed_in": "r²SCAN", "before_relaxation": {"source": "a calculated one from the Materials Project", "space_group": "P2_12_12", "cell": {"a": 4.439, "b": 4.937, "c": 5.67}, "sites": [["V", "4c", 0.2339, 0.1757, 0.139], ["Cr", "4c", 0.2494, 0.6722, 0.3706], ["C", "2a", 0, 0, 0.8718], ["C", "2b", 0, 0.5, 0.6167]]}}, "notes_on_the_results": {"notes": ["Through its 3 C, V shares an edge with 1 Cr, and corners with 7 V (V–C–V 83 to 176°) and 6 Cr. Through its 3 C, Cr shares an edge with 1 V, and corners with 6 V and 7 Cr (Cr–C–Cr 88 to 175°).", "The magnetic order is undecided, since the lowest states are too close to rank with confidence. DFT often gives a metal weak moments that the real one lacks, so this one's may not be real."]}, "run_times": {"relaxation_and_ground_state": ["The learned potential PET-OMat, first guess at the structure, which DFT may not use (12 atoms): 15 s on 4 vCPUs (AMD EPYC).", "r²SCAN single point, 22 runs: from 13 s (12 atoms, 432 k-points, light settings) to 6.3 min (24 atoms, 6×6×6 k-mesh, spin-polarised, light settings) on 4 vCPUs, summing to 35 min.", "r²SCAN single point, 2 runs: 13 s (12 atoms, 864 k-points) and 1.9 min (24 atoms, 180 k-points, spin-polarised, light settings) on 16 vCPUs (Intel Xeon).", "r²SCAN single point, 2 runs (spin-polarised): 5 s (12 atoms, 864 k-points) and 6 s (24 atoms, 432 k-points) on one H100 GPU.", "r²SCAN relaxation, 2 runs (12 atoms): 25 s (300 k-points, 6 steps) and 3.8 min (256 k-points, spin-polarised, 11 steps) on 4 vCPUs.", "r²SCAN relaxation, 5 runs: from 17 s (12 atoms, 300 k-points, 5 steps) to 3.1 min (12 atoms, 864 k-points, spin-polarised, 8 steps) on 16 vCPUs, summing to 7.5 min.", "r²SCAN single point, 2 runs (12 atoms, spin-polarised, light settings): 86 s (336 k-points) and 38 min (360 k-points) on 4 vCPUs (Intel Xeon).", "r²SCAN single point with band energies (24 atoms, 432 k-points, bands at 277 k-points, spin-polarised): 9 s on one H100 GPU.", "Together these used 7.8 vCPU-hours and 20 s of an H100."]}}